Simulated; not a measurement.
{"molecule": "NiF2", "what": "How nickel difluoride ionises, takes up an electron and breaks into ions, in the gas", "formula": "F2Ni", "about": "Each species is calculated as one molecule in vacuum, in its lowest form found. Molecules are chosen to fill series, and some have never been made.", "series": ["The ions of MF2, in the gas", "The ions of NiFX, in the gas", "The ions of NiX2, in the gas", "The ions of NiCp₂₋ₙFₙ, in the gas", "The ions of Ni(MeCp)₂₋ₙFₙ, in the gas", "The ions of Ni(EtCp)₂₋ₙFₙ, in the gas", "The ions of NiH₂₋ₙFₙ, in the gas", "The ions of NiFₙ, in the gas", "The ions of NiF₂₋ₙClₙ, in the gas", "The ions of NiF₂₋ₙ(NH2)ₙ, in the gas", "The ions of NiF₂₋ₙ(OH)ₙ, in the gas", "The ions of NiF₂₋ₙ(acac)ₙ, in the gas", "The ions of NiF₂₋ₙ(iPr-amd)ₙ, in the gas", "The ions of NiF₂₋ₙ(dmap)ₙ, in the gas", "The ions of NiF₂₋ₙ(dmamp)ₙ, in the gas", "Ions by the loss of F from MF2, in the gas", "Ions by the loss of F from NiFX, in the gas", "Ions by the loss of X from NiFX, in the gas", "Ions by the loss of X from NiX2, in the gas", "Ions by the loss of F from NiFₙ, in the gas"], "method": {"program": "PySCF 2.15.1, with density fitting. Our own code converges most of its orbitals, by direct minimisation, moves the atoms, and does some of its sums in a faster order.", "structures": "Relaxed in ωB97X-D3(BJ) and def2-TZVP (def2-SVP on C and H past 12 atoms), with core potentials beyond Kr, and with diffuse s and p functions for an anion. Differences of its forces gave the harmonic vibrations. Hirshfeld's charges and spins rest on spherical, spin-restricted Hartree–Fock atoms in their ground configurations, with fractional fillings.", "search": "A neutral's shapes, conformers and spins were searched with the learned potential OrbMol-v2, and then with DFT. Each ion was relaxed in its likely spins, first in def2-SVP, from the neutral's structure, from forms that the potential proposed and, with up to 8 atoms, from stretched and bent ones. It's the lowest form that any start reached, even if its bonds changed. Other isomers weren't searched for, and may lie lower.", "energies": "Differences of single points on those structures, with all electrons and scalar relativity (X2C), in x2c-TZVPPall with diffuse s, p and d functions (on H, x2c-TZVPall with a diffuse s). Each electronic state is the lowest found in ωB97X-D3(BJ), and the other methods start from it. Open shells are unrestricted, and so is a singlet where that was found to lower it. The main method is ωB97M-V, whose VV10 term is added after convergence, and B2GP-PLYP is a double hybrid. Each species has the spin that is lowest in ωB97M-V, unless all three other functionals put another lower. PBE0, and r²SCAN more so, tend to spread a hole or an extra electron too widely, which makes such ions too stable. An anion counts only if it holds its electron, in ωB97M-V and at its own structure, since the energy of one that doesn't depends on the basis.", "CCSD(T)": "On BHandHLYP's determinant of the same state, in x2c-QZVPPall with diffuse s to f functions (on H, x2c-TZVPPall with diffuse s and p). The empty orbitals are cut to the natural ones with fillings over about 10⁻⁴, and MP2 adds the rest. The valence is correlated, with the outer core of groups 1 to 12 and the filled d shell of groups 13 and 14. It isn't extrapolated to a complete basis.", "shared_terms": "Every method's value includes the same spin–orbit shift, from two-component X2C with Boettger's screening, in a split-valence basis, with 30% exact and 70% non-collinear Slater exchange, whose spin part is scaled where a transition metal's spin would otherwise change. In tests that scaling itself lowered a state by up to 0.14 eV (2% of an ionisation energy), and which states had it isn't recorded. The shift can also miss much of a degenerate level's lowering, which matters most in small radicals of heavy metals. Adiabatic values and thresholds are for 0 K, with the same unscaled zero-point energies. Vertical ones have none. An affinity is positive where the anion lies below the neutral.", "neutrals_whose_search_was_refined_in_PBE0-D3(BJ)_in_dft": ["NiF2", "NiF"]}, "checks_against_measurements": ["On 24 measured vertical ionisation energies of transition metals' compounds (d⁰ and d¹⁰ halides and oxides, metallocenes and two carbonyls), ωB97M-V is off by a mean of 0.22 eV (2.3%), which passes the limit of 5% that was set beforehand, as do its trends. It had no case like this one, so this counts as unchecked.", "On 23 measured adiabatic ionisation energies of transition metals' compounds (small oxides, carbonyls, Cp compounds and three monofluorides), ωB97M-V is off by a mean of 0.22 eV (2.9%), which passes the limit of 5% that was set beforehand, as do its trends. It had no case like this one, so this counts as unchecked.", "On 36 measured adiabatic electron affinities of transition metals' compounds (mostly oxides and carbonyls, with only two halides), ωB97M-V is off by a mean of 0.20 eV (9.8%), which passes the limit of 12% that was set beforehand, as do its trends. It had no case like this one, so this counts as unchecked.", "On 14 measured vertical detachment energies (two thirds of them of metal halides' closed-shell anions), ωB97M-V is off by a mean of 0.13 eV (2.7%), but that is too few to judge. It gave no value for 1 more. Its mean signed error is -2.0%, and its largest is 0.22 eV. Its differences between related molecules are 17% off, and 5 of the 5 that are clearly not zero have the right sign. The other methods' mean errors are PBE0-D3(BJ) 11.1% on 14, r²SCAN-D4 15.0% on 14, B2GP-PLYP-D3(BJ) 5.4% on 14, CCSD(T) 1.2% on 14.", "On 16 measured thresholds of dissociative ionisation (of halomethanes, three hydrides and three carbonyls), ωB97M-V is off by a mean of 0.25 eV (2.1%), which passes the limit of 3% that was set beforehand, as do its trends. It had no case like this one, so this counts as unchecked.", "Vertical affinities and the other thresholds have no check of their own."], "check_of_the_search": "120 of these molecules, of up to 25 atoms, were drawn at random and calculated again from other starts, with twice the search. Of 63 main-group ones, 59 kept their ionisation energies and adiabatic affinity within 0.05 eV (about 0.5% of an ionisation energy), and in 1 a value changed by over 0.2 eV or only one search found the ion. Of 57 with a transition metal, 54 kept their ionisation energies and adiabatic affinity within 0.05 eV (about 0.5% of an ionisation energy), and in none a value changed by over 0.2 eV or only one search found the ion.", "check_in_a_second_code": "Psi4 1.11 repeated ωB97M-V's single points for 56 small molecules drawn at random, from its own first guess and with no search for the electronic state. Of 99 adiabatic ionisation energies and affinities, 88 agree within 0.02 eV (about 0.2% of an ionisation energy, or 1% of an affinity), and 9 differ by over 0.1 eV. In 8 of those Psi4's total energies are the higher, as they would be if it stopped in a higher state. The median difference is 0.3 meV. ", "doubts": ["Some of these results are doubtful; see the notes after them."], "ionisation": {"vertical_ionisation_energy": {"eV": {"ωB97M-V": 12.5, "PBE0-D3(BJ)": 12.18, "r²SCAN-D4": 11.78, "B2GP-PLYP-D3(BJ)": 12.56, "CCSD(T)": 12.51}, "agreement": "They agree on its sign, and span 0.78 eV (6% of ωB97M-V's).", "of_which_eV": {"spin–orbit": 0.01}}, "adiabatic_ionisation_energy": {"eV": {"ωB97M-V": 12.28, "PBE0-D3(BJ)": 11.97, "r²SCAN-D4": 11.67, "B2GP-PLYP-D3(BJ)": 12.34, "CCSD(T)": 12.28}, "agreement": "They agree on its sign, and span 0.67 eV (5% of ωB97M-V's).", "of_which_eV": {"zero-point": 0.02, "spin–orbit": 0.02}}, "the_ion's_relaxation_from_the_neutral's_structure_in_ωB97M-V_eV": -0.24, "the_orbital_that_is_emptied_in_ωB97M-V": {"percent_on": {"Ni 3d": 63, "Ni 4s": 20, "F 2p": 16}, "rms_radius_Å": 1.1, "without_that_electron_it_is_a": "quartet"}}, "attachment": {"vertical_electron_affinity": {"eV": {"ωB97M-V": 2.09, "PBE0-D3(BJ)": 2.06, "r²SCAN-D4": 2.04, "B2GP-PLYP-D3(BJ)": 2.06, "CCSD(T)": 2.17}, "agreement": "They agree on its sign, and span 0.13 eV (6% of ωB97M-V's).", "of_which_eV": {"spin–orbit": 0.03}}, "adiabatic_electron_affinity": {"eV": {"ωB97M-V": 2.22, "PBE0-D3(BJ)": 2.14, "r²SCAN-D4": 2.08, "B2GP-PLYP-D3(BJ)": 2.16, "CCSD(T)": 2.22}, "agreement": "They agree on its sign, and span 0.14 eV (6% of ωB97M-V's).", "of_which_eV": {"zero-point": 0.02, "spin–orbit": 0.03}}, "anion's_vertical_detachment_energy": {"eV": {"ωB97M-V": 2.42, "PBE0-D3(BJ)": 2.39, "r²SCAN-D4": 2.34, "B2GP-PLYP-D3(BJ)": 2.37, "CCSD(T)": 2.57}, "agreement": "They agree on its sign, and span 0.23 eV (10% of ωB97M-V's).", "of_which_eV": {"spin–orbit": 0.03}}, "the_ion's_relaxation_from_the_neutral's_structure_in_ωB97M-V_eV": -0.11, "the_extra_electron's_orbital_in_the_relaxed_anion_in_ωB97M-V": {"percent_on": {"Ni 3d": 90, "F 2p": 9}, "rms_radius_Å": 0.9, "without_that_electron_it_is_a": "triplet"}}, "breaking": {"a_threshold_is": "The least energy that an electron has to bring, for two parts at rest in their lowest forms. An ion can appear later than that, since no barrier or rate of breaking is calculated, and attachment happens only at the molecule's resonances, which aren't calculated either. A negative threshold means that the step gives out energy. To break a bond into neutrals or an ion pair, an electron usually has to excite the molecule first, which can take several eV more than the energy given. Only the breaks that are listed were calculated, and another, such as one within a ligand or the loss of H2 or HX, may need less.", "breaks": [{"parts": [{"species": "NiF", "name": "nickel monofluoride", "spins": {"NiF": "doublet", "NiF⁺": "triplet", "NiF⁻": "triplet"}, "in_ωB97M-V_eV": {"adiabatic ionisation energy": 9.22, "adiabatic electron affinity": 1.43}}, {"species": "F", "name": "fluorine atom", "spins": {"F": "doublet", "F⁺": "triplet", "F⁻": "singlet"}, "in_ωB97M-V_eV": {"adiabatic ionisation energy": 17.43, "adiabatic electron affinity": 3.34}}], "thresholds": [{"bond dissociation energy at 0 K": "NiF2 → NiF + F", "eV": {"ωB97M-V": 5.02, "PBE0-D3(BJ)": 5.09, "r²SCAN-D4": 5.36, "B2GP-PLYP-D3(BJ)": 4.69, "CCSD(T)": 5.23}, "agreement": "They agree on its sign, and span 0.67 eV (13% of ωB97M-V's).", "of_which_eV": {"zero-point": -0.07, "spin–orbit": -0.03}}, {"dissociative ionisation": "e⁻ + NiF2 → NiF⁺ + F + 2 e⁻", "eV": {"ωB97M-V": 14.24, "PBE0-D3(BJ)": 14.19, "r²SCAN-D4": 14.52, "B2GP-PLYP-D3(BJ)": 14.29, "CCSD(T)": 14.45}, "agreement": "They agree on its sign, and span 0.33 eV (2% of ωB97M-V's).", "of_which_eV": {"zero-point": -0.06, "spin–orbit": -0.01}, "dissociation_energy_of_NiF2⁺_into_these_in_ωB97M-V_eV": 1.96}, {"dissociative ionisation": "e⁻ + NiF2 → NiF + F⁺ + 2 e⁻", "eV": {"ωB97M-V": 22.45, "PBE0-D3(BJ)": 22.52, "r²SCAN-D4": 22.89, "B2GP-PLYP-D3(BJ)": 22.06, "CCSD(T)": 22.55}, "agreement": "They agree on its sign, and span 0.83 eV (4% of ωB97M-V's).", "of_which_eV": {"zero-point": -0.07, "spin–orbit": -0.02}, "dissociation_energy_of_NiF2⁺_into_these_in_ωB97M-V_eV": 10.17}, {"dissociative attachment": "e⁻ + NiF2 → NiF⁻ + F", "eV": {"ωB97M-V": 3.59, "PBE0-D3(BJ)": 3.57, "r²SCAN-D4": 3.73, "B2GP-PLYP-D3(BJ)": 3.73, "CCSD(T)": 3.82}, "agreement": "They agree on its sign, and span 0.25 eV (7% of ωB97M-V's).", "of_which_eV": {"zero-point": -0.07, "spin–orbit": -0.01}, "dissociation_energy_of_NiF2⁻_into_these_in_ωB97M-V_eV": 5.81}, {"dissociative attachment": "e⁻ + NiF2 → NiF + F⁻", "eV": {"ωB97M-V": 1.68, "PBE0-D3(BJ)": 1.87, "r²SCAN-D4": 2.08, "B2GP-PLYP-D3(BJ)": 1.34, "CCSD(T)": 1.88}, "agreement": "They agree on its sign, and span 0.74 eV (44% of ωB97M-V's).", "of_which_eV": {"zero-point": -0.07, "spin–orbit": -0.02}, "dissociation_energy_of_NiF2⁻_into_these_in_ωB97M-V_eV": 3.9}, {"ion pair": "e⁻ + NiF2 → NiF⁺ + F⁻ + e⁻", "eV": {"ωB97M-V": 10.91, "PBE0-D3(BJ)": 10.97, "r²SCAN-D4": 11.23, "B2GP-PLYP-D3(BJ)": 10.94, "CCSD(T)": 11.11}, "agreement": "They agree on its sign, and span 0.32 eV (3% of ωB97M-V's).", "of_which_eV": {"zero-point": -0.06, "spin–orbit": 0.0}}]}], "notes": ["In ωB97M-V the lowest dissociative ionisation here is e⁻ + NiF2 → NiF⁺ + F + 2 e⁻, at 14.24 eV. It's the lowest in the other methods too.", "In ωB97M-V the lowest dissociative attachment here is e⁻ + NiF2 → NiF + F⁻, at 1.68 eV. It's the lowest in the other methods too."]}, "structures": [{"species": "NiF2", "spin": "triplet", "⟨S²⟩_in_ωB97M-V": 2.01, "spins_relaxed": ["singlet", "triplet"], "in_ωB97X-D3(BJ)": {"parts": [{"part": "Ni", "count": 1, "Hirshfeld_charge_e": 0.57, "Hirshfeld_spin": 1.68}, {"part": "F", "count": 2, "distances_Å": {"Ni–F": 1.713}, "Hirshfeld_charge_e": -0.29, "Hirshfeld_spin": 0.16}], "angles_degrees": {"F–Ni–F": [180]}, "zero_point_energy_eV": 0.103, "harmonic_wavenumbers_cm⁻¹": "126 130 607 798", "atoms_Å": "Ni 0.000 0.000 0.000; F -1.435 0.369 0.860; F 1.435 -0.369 -0.860"}}, {"species": "NiF2⁺", "spin": "quartet", "⟨S²⟩_in_ωB97M-V": 3.76, "spins_relaxed": ["doublet", "quartet"], "starts_relaxed": {"by the learned potential": 36, "by DFT": 13}, "in_ωB97X-D3(BJ)": {"parts": [{"part": "Ni", "count": 1, "Hirshfeld_charge_e": 1.08, "Hirshfeld_spin": 2.1}, {"part": "F", "count": 2, "distances_Å": {"Ni–F": 1.636}, "Hirshfeld_charge_e": -0.04, "Hirshfeld_spin": 0.45}], "angles_degrees": {"F–Ni–F": [180]}, "zero_point_energy_eV": 0.119, "harmonic_wavenumbers_cm⁻¹": "120 124 744 924", "atoms_Å": "Ni 0.000 0.000 0.000; F -0.316 1.595 -0.180; F 0.317 -1.595 0.179"}}, {"species": "NiF2⁻", "spin": "doublet", "⟨S²⟩_in_ωB97M-V": 0.77, "spins_relaxed": ["doublet", "quartet"], "starts_relaxed": {"by the learned potential": 20, "by DFT": 7}, "in_ωB97X-D3(BJ)": {"parts": [{"part": "Ni", "count": 1, "Hirshfeld_charge_e": -0.1, "Hirshfeld_spin": 0.94}, {"part": "F", "count": 2, "distances_Å": {"Ni–F": 1.812}, "Hirshfeld_charge_e": -0.45, "Hirshfeld_spin": 0.03}], "angles_degrees": {"F–Ni–F": [180]}, "zero_point_energy_eV": 0.087, "harmonic_wavenumbers_cm⁻¹": "136 190 472 599", "atoms_Å": "Ni 0.000 0.000 0.000; F -1.520 0.399 0.901; F 1.521 -0.398 -0.900"}}], "notes_on_the_results": {"doubts": ["In the reference determinant of B2GP-PLYP-D3(BJ), NiF2⁻ is a mixture of spins (⟨S²⟩ is 1.19, against 0.75 for a pure doublet), which makes B2GP-PLYP-D3(BJ) less sure.", "In r²SCAN-D4, NiF slid away from the electronic state that it started in.", "The methods disagree on the spin of NiF⁻: the singlet is lower in B2GP-PLYP-D3(BJ), by up to 0.20 eV. The relaxed NiF⁻ is taken as the triplet in every method.", "In ωB97M-V and CCSD(T), NiF⁻ slid away from the electronic state that it started in.", "In the reference determinant of B2GP-PLYP-D3(BJ), NiF2⁻ at the neutral's structure is a mixture of spins (⟨S²⟩ is 1.17, against 0.75 for a pure doublet), which makes B2GP-PLYP-D3(BJ) less sure.", "In ωB97M-V, NiF2 at the anion's structure slid away from the electronic state that it started in."]}, "run_times": ["ωB97X-D3(BJ) relaxations of a neutral species, with its vibrations, and its single points in four functionals and with spin–orbit coupling, and its ions at that structure, its Hartree–Fock orbitals and its dipole in small fields, in PySCF, 3 runs (1 to 3 atoms): 14 to 301 s each on 4 vCPUs (AMD EPYC, Intel Xeon).", "CCSD(T) in a quadruple-zeta basis, in PySCF, 9 runs (2 to 3 atoms): 54 to 349 s each on 8 vCPUs (AMD EPYC, Intel Xeon).", "search over the ions' shapes, conformers and spins, with the learned potential OrbMol-v2 (3 atoms): 17 s on 4 vCPUs (AMD EPYC).", "ωB97X-D3(BJ) relaxations of a cation, with its vibrations, and its single points in four functionals and with spin–orbit coupling, in PySCF, 3 runs (1 to 3 atoms): 10 to 329 s each on 4 vCPUs (AMD EPYC, Intel Xeon).", "ωB97X-D3(BJ) relaxations of an anion, with its vibrations, and its single points in four functionals and with spin–orbit coupling, in PySCF, 3 runs (1 to 3 atoms): 13 to 300 s each on 4 vCPUs (AMD EPYC, Intel Xeon).", "CCSD(T) in a quadruple-zeta basis, in PySCF, 3 runs (1 atoms): 7 to 8 s each on 4 vCPUs (AMD EPYC)."]}